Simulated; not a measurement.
{"material": "Pm-3m NbRh₃(100) on Cmcm TiSi₂(010)", "family": "joints between two conductors", "design": {"substrate": "TiSi2 Cmcm", "film": "NbRh3", "fit": 1}, "method": "One abrupt interface between two stoichiometric slabs in vacuum, at 0 K, with the film strained to the substrate. Indices are on the axes of each space group's standard setting. Each crystal was relaxed beforehand in r²SCAN+rVV10 in VASP. The learned potential PET-MAD ranked its faces and endings, and with D3 chose the arrangement, and but for magnetic metals and some other magnets set the film's thinning and inner displacements and each slab's far face, which DFT holds as they are. r²SCAN+rVV10 in our DFT code (PAW, 480 eV, dipole correction) relaxed up to 6 Å on each side of the interface, and the same atoms of each slab alone, for up to three pairs of endings. The values are those of the pair with the highest work of separation less the cost of its two cuts, which is the potential's less what the bare slabs gain in DFT.", "check_against_measurements": {"summary": "The works were compared with published values for 30 pairs. The 6 pairs of solid elements, whose values rest on estimated surface energies, were 0.27 J/m² off (root mean square), but the 24 of a metal on a carbide, nitride or boride, mostly measured as liquid drops and then raised by 28% (the median by which the solid metals' calculated surface energies exceed their liquids' measured surface tensions), were 1.3 J/m² too high on average, and their differences hardly beat predicting none (1.15 against 1.26 J/m²). The work functions of 41 faces, nearly all of elements, were 0.31 eV off, and 0.11 eV too low on average. Works between other compounds, and the distance, are unchecked. About a fifth of the library was added after this comparison: most of its magnets, ordered alloys and semimetals, every crystal of over 24 atoms, and those with Pr, Nd or a noble gas.", "properties": {"work of separation": {"bar": "missed, with an error in a change of 1.18 J/m², against a bar of 0.45 and 1.44 for predicting no change", "least_change_taken_as_resolved": "1.45 J/m²"}, "contact potential": {"bar": "missed, with an error in a change of 0.41 eV, against a bar of 0.30 and 0.82 for predicting no change", "least_change_taken_as_resolved": "0.45 eV"}}}, "warnings": ["Nothing tests how far the two crystals would react in time, or whether this interface could be grown. Other faces, endings or oxygen contents can give very different values."], "substrate": {"formula": "TiSi2", "space_group": "Cmcm", "lattice_lengths_A": [3.522, 13.501, 3.563], "face": "(010)", "cells_in_the_ending": 1, "outer_planes_before_relaxing": "Si₂, Ti at 2.0 Å, Si at 2.6 Å", "on_the_relaxed_bare_face": "each element's outermost atom lies at a depth of 0.0 Å for Si and 2.1 Å for Ti", "bare_work_function_eV": 5.3}, "film": {"formula": "NbRh3", "space_group": "Pm-3m", "lattice_lengths_A": [3.86, 3.86, 3.86], "face": "(100)", "cells_in_the_ending": 1, "outer_planes_before_relaxing": "Rh₂, NbRh at 1.9 Å", "on_the_relaxed_bare_face": "each element's outermost atom lies at a depth of 0.0 Å for Rh and 1.7 Å for Nb", "note": "The lattice lengths are the unstrained crystal's, and the bare levels the strained film's.", "bare_work_function_eV": 4.64}, "fit": "4 cells of NbRh₃(100) on 5 of TiSi₂(010), with [001] along [201], in 62.8 Å² and 108 atoms; the film is strained by +3.2% and +2.0% in the plane and −2.4% along its normal", "values": {"work_of_separation_J_per_m2": 4.85, "shortest_distance_across_A": 2.28, "contact_potential_eV": -0.66}, "standard_errors": {"work_of_separation_J_per_m2": 0.25, "contact_potential_eV": 0.62, "shortest_distance_across_A": 0.01}, "definitions": {"work_of_separation_J_per_m2": "The energy to part the interface into two relaxed slabs, with the film still strained.", "shortest_distance_across_A": "The shortest distance between an atom of the substrate and one of the film.", "contact_potential_eV": "The film's work function less the substrate's, on the bare faces that join.", "standard_errors": "Rough allowances for tied endings, a field in a slab, charge in r²SCAN's bands or a semimetal's gap on the k-mesh. They aren't statistical, and leave out the method's own error."}, "search": ["the learned potential PET-MAD, with D3's dispersion, relaxed 48 placings of 6 pairs of endings, and has a work of separation of 4.95 J/m² for this one", "TiSi₂ ends, before relaxing and in one cell of its face, in Si₂, Ti at 2.0 Å, Si at 2.6 Å", "NbRh₃ ends, before relaxing and in one cell of its face, in Rh₂, NbRh at 1.9 Å"], "other_endings": ["in the same DFT with TiSi₂ ending in Si, Ti at 0.6 Å, Si₂ at 2.6 Å and NbRh₃ ending in NbRh, Rh₂ at 1.9 Å, which ranks 0.36 J/m² behind: contact potential +0.57 eV and work of separation 4.35 J/m², with a bare work function of 4.26 eV for TiSi₂, a bare work function of 4.83 eV for NbRh₃ and Rh–Si nearest across (its joined cell's furthest atom, of Rh, moved 0.78 Å)", "in the same DFT with TiSi₂ ending in Si, Ti at 0.6 Å, Si₂ at 2.6 Å, which ranks 0.38 J/m² behind: contact potential +0.38 eV and work of separation 4.34 J/m², with a bare work function of 4.26 eV for TiSi₂ and Rh–Si nearest across (its joined cell's furthest atom, of Si, moved 0.60 Å)", "another pair of endings ties with the first, in this ranking or in the potential's alone, so its values could have come first"], "bonding": "shortest distance across 2.28 Å (Rh–Si, the film's atom first); contacts within 1.17 times their covalent radii and 0.7 Å of both atoms' shortest: Rh–Si 44.6 per nm² at 2.28–2.85 Å", "structure": {"cell_A": [[-7.045, 3.563, 0.0], [-3.522, -7.127, 0.0], [0.0, 0.0, 35.84]], "symbols": "Ti Si Si Ti Si Si Ti Si Si Ti Si Si Ti Si Si Ti Si Si Ti Si Si Ti Si Si Ti Si Si Ti Si Si Ti Si Si Ti Si Si Ti Si Si Ti Si Si Ti Si Si Ti Si Si Ti Si Si Ti Si Si Ti Si Si Ti Si Si Nb Rh Rh Rh Nb Rh Rh Rh Nb Rh Rh Rh Nb Rh Rh Rh Nb Rh Rh Rh Nb Rh Rh Rh Nb Rh Rh Rh Nb Rh Rh Rh Nb Rh Rh Rh Nb Rh Rh Rh Nb Rh Rh Rh Nb Rh Rh Rh", "substrate_atoms": 60, "positions_from_the_learned_potential_A": [[-7.05, -2.67, 6.63], [-5.29, -0.89, 6.81], [-5.28, -2.67, 8.54], [-7.04, -0.89, 9.21], [-7.04, -2.67, 11.16], [-5.28, -0.89, 11.17], [-5.28, -2.67, 13.15], [-7.06, -0.89, 13.72], [-3.51, -2.67, 15.31], [-5.28, -0.89, 15.78], [-5.25, -2.64, 17.68], [-7.01, -0.93, 17.71], [-7.05, 0.89, 6.63], [-5.29, 2.67, 6.81], [-5.28, 0.89, 8.54], [-7.04, 2.67, 9.21], [-7.04, 0.89, 11.16], [-5.28, 2.67, 11.17], [-5.28, 0.89, 13.15], [-7.04, 2.67, 13.73], [-3.52, 0.89, 15.32], [-8.8, -4.43, 15.93], [-5.32, 0.86, 17.69], [-6.95, 2.61, 17.93], [-3.53, -2.67, 6.63], [-1.76, -0.89, 6.81], [-1.76, -2.67, 8.54], [-3.52, -0.89, 9.21], [-3.52, -2.67, 11.16], [-1.76, -0.89, 11.17], [-1.76, -2.67, 13.15], [-3.51, -0.89, 13.72], [-7.05, 0.89, 15.31], [-1.73, -0.89, 15.93], [-1.76, -2.67, 18.12], [-3.55, -0.85, 17.72], [-3.53, 0.89, 6.63], [-5.29, -4.45, 6.81], [-1.76, 0.89, 8.54], [-7.04, -4.46, 9.21], [-3.52, 0.89, 11.16], [-5.28, -4.45, 11.17], [-1.76, 0.89, 13.15], [-7.04, -4.45, 13.74], [-3.52, -6.24, 15.3], [-5.28, -4.48, 15.93], [-1.81, 0.8, 17.91], [-7.05, -4.46, 18.18], [-3.53, -6.24, 6.63], [-8.81, -0.89, 6.81], [-8.81, -2.67, 8.54], [-3.52, -4.46, 9.21], [-3.52, -6.24, 11.16], [-8.81, -0.89, 11.17], [-8.81, -2.67, 13.15], [-3.52, -4.45, 13.73], [-7.04, -2.68, 15.32], [-8.83, -0.89, 15.93], [-8.75, -2.58, 17.92], [-3.61, -4.39, 17.93], [-3.52, -6.23, 29.11], [-4.4, -3.57, 29.21], [-5.28, -5.35, 27.4], [-2.64, -4.46, 27.4], [-3.52, -6.24, 25.44], [-4.4, -3.57, 25.49], [-5.3, -5.34, 23.63], [-2.63, -4.44, 23.62], [-3.52, -6.25, 21.75], [-4.37, -3.49, 21.78], [-5.11, -5.15, 19.92], [-2.43, -4.63, 19.93], [-7.04, -4.45, 29.11], [-7.92, -1.79, 29.21], [-8.81, -3.57, 27.4], [-6.16, -2.68, 27.4], [-7.05, -4.45, 25.44], [-7.92, -1.79, 25.49], [-8.79, -3.57, 23.62], [-6.13, -2.68, 23.62], [-7.05, -4.45, 21.67], [-7.84, -1.82, 21.78], [-8.98, -3.77, 19.92], [-6.63, -2.49, 19.51], [-1.76, -2.67, 29.11], [-2.64, -0.01, 29.21], [-3.52, -1.79, 27.4], [-0.88, -0.9, 27.4], [-1.76, -2.67, 25.44], [-2.64, -0.0, 25.49], [-3.52, -1.75, 23.61], [-0.88, -0.91, 23.62], [-1.76, -2.67, 21.67], [-2.71, 0.04, 21.79], [-3.7, -2.27, 19.51], [-1.09, -0.72, 19.92], [-5.28, -0.89, 29.11], [-6.16, 1.77, 29.21], [-7.04, -0.0, 27.4], [-4.4, 0.89, 27.4], [-5.28, -0.89, 25.44], [-6.16, 1.78, 25.49], [-7.04, -0.03, 23.61], [-4.43, 0.89, 23.62], [-5.28, -0.9, 21.63], [-6.19, 1.7, 21.78], [-6.87, 0.48, 19.51], [-3.94, 0.7, 19.52]], "relaxed_positions_A": [[-7.05, -2.67, 6.63], [-5.29, -0.89, 6.81], [-5.28, -2.67, 8.54], [-7.04, -0.89, 9.21], [-7.04, -2.67, 11.16], [-5.28, -0.89, 11.17], [-5.28, -2.67, 13.15], [-7.05, -0.89, 13.71], [-3.5, -2.66, 15.31], [-5.28, -0.89, 15.78], [-5.17, -2.64, 17.71], [-7.0, -1.01, 17.73], [-7.05, 0.89, 6.63], [-5.29, 2.67, 6.81], [-5.28, 0.89, 8.54], [-7.04, 2.67, 9.21], [-7.04, 0.89, 11.16], [-5.28, 2.67, 11.17], [-5.28, 0.89, 13.15], [-7.05, 2.68, 13.73], [-3.53, 0.9, 15.3], [-8.82, -4.43, 15.92], [-5.4, 0.85, 17.71], [-6.98, 2.63, 17.92], [-3.53, -2.67, 6.63], [-1.76, -0.89, 6.81], [-1.76, -2.67, 8.54], [-3.52, -0.89, 9.21], [-3.52, -2.67, 11.16], [-1.76, -0.89, 11.17], [-1.76, -2.67, 13.15], [-3.51, -0.89, 13.71], [-7.06, 0.88, 15.31], [-1.74, -0.87, 15.92], [-1.76, -2.67, 18.14], [-3.56, -0.77, 17.72], [-3.53, 0.89, 6.63], [-5.29, -4.45, 6.81], [-1.76, 0.89, 8.54], [-7.04, -4.46, 9.21], [-3.52, 0.89, 11.16], [-5.28, -4.45, 11.17], [-1.76, 0.89, 13.15], [-7.04, -4.45, 13.72], [-3.52, -6.24, 15.32], [-5.27, -4.47, 15.92], [-1.81, 0.82, 17.91], [-7.04, -4.45, 18.15], [-3.53, -6.24, 6.63], [-8.81, -0.89, 6.81], [-8.81, -2.67, 8.54], [-3.52, -4.46, 9.21], [-3.52, -6.24, 11.16], [-8.81, -0.89, 11.17], [-8.81, -2.67, 13.15], [-3.52, -4.46, 13.73], [-7.04, -2.68, 15.3], [-8.82, -0.91, 15.92], [-8.76, -2.6, 17.91], [-3.59, -4.42, 17.92], [-3.52, -6.23, 29.12], [-4.4, -3.57, 29.23], [-5.29, -5.35, 27.41], [-2.64, -4.46, 27.41], [-3.53, -6.23, 25.45], [-4.4, -3.57, 25.5], [-5.3, -5.34, 23.63], [-2.64, -4.44, 23.63], [-3.52, -6.24, 21.75], [-4.42, -3.49, 21.73], [-5.18, -5.26, 19.96], [-2.55, -4.55, 19.97], [-7.05, -4.45, 29.12], [-7.92, -1.79, 29.23], [-8.81, -3.57, 27.41], [-6.16, -2.68, 27.41], [-7.05, -4.45, 25.45], [-7.92, -1.78, 25.5], [-8.79, -3.57, 23.63], [-6.15, -2.67, 23.62], [-7.05, -4.46, 21.72], [-7.86, -1.78, 21.74], [-8.91, -3.65, 19.96], [-6.48, -2.56, 19.57], [-1.76, -2.67, 29.12], [-2.64, -0.01, 29.23], [-3.52, -1.78, 27.41], [-0.88, -0.89, 27.41], [-1.76, -2.67, 25.45], [-2.64, -0.0, 25.5], [-3.53, -1.77, 23.61], [-0.88, -0.91, 23.63], [-1.76, -2.67, 21.73], [-2.71, -0.0, 21.74], [-3.63, -2.1, 19.57], [-0.97, -0.8, 19.97], [-5.28, -0.89, 29.12], [-6.16, 1.78, 29.23], [-7.05, -0.0, 27.41], [-4.4, 0.89, 27.41], [-5.29, -0.89, 25.45], [-6.16, 1.78, 25.5], [-7.04, -0.01, 23.61], [-4.41, 0.88, 23.62], [-5.28, -0.89, 21.64], [-6.15, 1.71, 21.73], [-6.94, 0.32, 19.58], [-4.09, 0.78, 19.57]], "largest_force_eV_per_A": 0.038}, "run_times": ["structure search with the learned potential PET-MAD and D3 (108 atoms): 224 s on 16 vCPUs (AMD EPYC).", "r²SCAN+rVV10 relaxation of a slab in our DFT code, 7 runs (48 to 108 atoms): 42 to 283 s each on 16 vCPUs (AMD EPYC, Intel Xeon).", "r²SCAN+rVV10 single point of a slab in our DFT code, 7 runs (48 to 108 atoms): 34 to 181 s each on 16 vCPUs (AMD EPYC)."]}